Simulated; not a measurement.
{"formula": "C5H5N9", "space_group": "P-1", "property": "refractive index and optical absorption", "method": {"name": "r²SCAN+rVV10 by independent particles, moved to HSE06's gap, without excitons, local fields, phonons or spin–orbit coupling", "program": "dft", "known_error": "In our tests on three crystals of molecules or rare-gas atoms the refractive index was 6 to 9% too high, partly because their relaxed cells are denser than the measured ones."}, "notes": ["Local fields, which are strong in a molecule or a molecular ion, would lower the index most along its bonds, and can halve the birefringence.", "The onsets rest on HSE06's gap, which is too narrow in such crystals, and leave out excitons, which lower a real edge and so take back much of that error, or reverse it. In our two tests, that gap lay 0.3 and 0.4 eV above the measured edge of absorption.", "Coordinates of k are in the reciprocal axes of the conventional cell.", "The remaining notes are on the crystal's structure and ground state.", "In a crystal of molecules, the gap in r²SCAN+rVV10 was typically 35 to 45% narrower than by G₀W₀ in our tests."], "caution": "The crystal's structure or ground state is in some doubt; see the notes after the results.", "values": {"refractive_index_at_long_wavelengths": 1.91, "electronic_permittivity": 3.65, "refractive_index_at_589_nm": 2.0, "refractive_index_at_589_nm_by_polarisation": {"at 19° from c": 1.49, "at 34° from a": 2.01, "at 53° from b": 2.39}, "birefringence_at_long_wavelengths": 0.764, "birefringence_at_589_nm": 0.897, "abbe_number": 13, "onset_of_direct_absorption_at_1_per_μm_eV": 3.78, "onset_above_band_gap_eV": 0.03, "onset_of_direct_absorption_at_10_per_μm_eV": 3.79, "direct_absorption_at_589_nm_per_μm": 0, "efficiency_of_an_ideal_solar_cell_0.5_μm_thick_by_direct_absorption_percent": 0.3}, "structure": {"cell": {"a": 6.595, "b": 7.497, "c": 9.767, "alpha": 74.92, "beta": 117.09, "gamma": 119.49}, "sites": [["C", "2i", 0.0177, 0.0935, 0.1768], ["C", "2i", 0.0748, 0.7584, 0.8547], ["C", "2i", 0.2781, 0.1597, 0.262], ["C", "2i", 0.392, 0.0147, 0.2992], ["C", "2i", 0.4205, 0.3633, 0.3098], ["H", "2i", 0.0801, 0.2012, 0.8565], ["H", "2i", 0.3306, 0.1314, 0.9361], ["H", "2i", 0.3097, 0.8807, 0.3679], ["H", "2i", 0.3548, 0.9566, 0.1944], ["H", "2i", 0.4044, 0.9128, 0.6374], ["N", "2i", 0.0395, 0.4558, 0.8435], ["N", "2i", 0.0704, 0.2334, 0.519], ["N", "2i", 0.0895, 0.431, 0.2005], ["N", "2i", 0.1429, 0.0943, 0.8753], ["N", "2i", 0.2006, 0.3927, 0.5633], ["N", "2i", 0.2732, 0.5755, 0.9233], ["N", "2i", 0.3033, 0.7617, 0.9333], ["N", "2i", 0.3189, 0.5716, 0.6034], ["N", "2i", 0.3364, 0.5029, 0.2835]], "relaxed_in": "r²SCAN+rVV10", "starting_structure": "a measured one from the Crystallography Open Database"}, "ground_state": {"method": "r²SCAN+rVV10", "program": "dft", "energy_above_hull_meV_per_atom": 358, "magnetic_order": "none"}, "notes_on_the_results": {"notes": ["Every transition is moved up by 0.74 eV, which makes the least direct gap 3.78 eV, as in HSE06. The band gap in HSE06 is 3.75 eV, and without phonons nothing is absorbed between the two.", "The transition across r²SCAN+rVV10's least direct gap, at a point near k = (−0.09, 0.13, 0.3), is weak: its Kane energy 2|p|²/m is 0.89 eV, as a mean over polarisations. The first transition at that point whose mean Kane energy is 1 eV or more lies 0.13 eV higher. But absorption is strong just above that gap, so the transition across the least direct gap doesn't describe the edge.", "Some polarisation reaches 1 per μm at 3.78 eV, and at 3.87 eV all of them do, a spread of 0.09 eV. The first polarisation lies at 55° from b and the last at 22° from c, 88° apart.", "Up to 11 eV, the mean ε₂, smoothed by 0.1 eV, has 6 peaks, of which the lowest in energy and the most prominent are 4.5 at 4.0 eV, 4.9 at 4.8 eV, 2.8 at 5.7 eV and 6.1 at 7.1 eV.", "The remaining notes are on the crystal's structure and ground state.", "The crystal's relaxation moved far from the starting structure.", "Its volume ends 7% smaller and its cell's a ends 15% longer than in the measured structure from which it began. The calculation leaves out thermal and zero-point expansion."]}, "run_times": {"this_property": ["HSE06 single point with band energies (38 atoms, 18 k-points, bands at 8 k-points): 15 s on 16 vCPUs (AMD EPYC).", "r²SCAN+rVV10 single point with independent-particle optics (38 atoms, 60 k-points, 162 bands, k·p interpolation between the k-points): 34 s on 16 vCPUs (Intel Xeon).", "r²SCAN+rVV10 single point with independent-particle optics (38 atoms, 60 k-points, 1 k-point for the optics, 54 empty bands): 31 s on 16 vCPUs (Intel Xeon).", "Together these used 21 vCPU-minutes."]}}